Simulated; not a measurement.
{"formula": "CsCaScBr6", "space_group": "P312", "property": "refractive index and optical absorption", "method": {"name": "r²SCAN+rVV10 by independent particles, moved to HSE06's gap, without excitons, local fields, phonons or spin–orbit coupling", "program": "dft", "known_error": "In our tests on 54 crystals with direct gaps over 1.2 eV, it missed the refractive index measured below the gap by 3% on average, while Abbe numbers were about a quarter too high, and absorption near the edge was often only half the measured."}, "notes": ["The onsets rest on HSE06's gap, which is too narrow in such halides, and leave out excitons, which lower a real edge and so take back part of that error. In our tests on five, that gap lay from 1.5 eV under the measured edge of absorption to 0.3 above it.", "The remaining notes are on the crystal's structure and ground state.", "The gap of a halide in r²SCAN+rVV10 is typically 25 to 35% too narrow, by our tests."], "caution": "Some of these results are doubtful; see the notes after them.", "structure": {"cell": {"a": 7.169, "c": 7.909}, "sites": [["Cs", "1a", 0, 0, 0], ["Ca", "1d", "1/3", "2/3", 0.5], ["Sc", "1f", "2/3", "1/3", 0.5], ["Br", "6l", 0.3797, 0.0227, 0.6981]], "relaxed_in": "r²SCAN+rVV10", "starting_structure": "a calculated one from the Alexandria database"}, "values": {"refractive_index_at_long_wavelengths": 1.71, "electronic_permittivity": 2.93, "refractive_index_at_589_nm": 1.75, "refractive_index_at_589_nm_by_polarisation": {"across c": 1.75, "along c": 1.74}, "birefringence_at_long_wavelengths": 0.006, "birefringence_at_589_nm": 0.007, "abbe_number": 27, "onset_of_direct_absorption_at_1_per_μm_eV": 4.93, "onset_above_band_gap_eV": 0.0, "onset_of_direct_absorption_at_10_per_μm_eV": 4.97, "direct_absorption_at_589_nm_per_μm": 0, "efficiency_of_an_ideal_solar_cell_0.5_μm_thick_by_direct_absorption_percent": 0.0}, "ground_state": {"method": "r²SCAN+rVV10", "program": "dft", "energy_above_hull_meV_per_atom": 45, "magnetic_order": "none"}, "notes_on_the_results": {"notes": ["Every transition is moved up by 1.01 eV, which makes the least direct gap 4.93 eV, as in HSE06. That is also its band gap.", "The transition across r²SCAN+rVV10's least direct gap, at M, is weak: its Kane energy 2|p|²/m is 0.26 eV, as a mean over polarisations (0.39 across c and 0.01 along c). The first transition at that point whose mean Kane energy is 1 eV or more lies 1.66 eV higher. But absorption is strong just above that gap, so the transition across the least direct gap doesn't describe the edge.", "The polarisations' onsets lie close together: their spread, from where one reaches 1 per μm to where all do, is 0.02 eV.", "Up to 12 eV, the mean ε₂, smoothed by 0.1 eV, has peaks of 2.9 at 5.4 eV, 2.4 at 6.6 eV, 4.2 at 7.9 eV and 3.2 at 9.1 eV.", "Spin–orbit coupling, which is left out, narrows the least direct gap by 0.14 eV, and may move the onsets by as much."]}, "run_times": {"this_property": ["HSE06 single point with band energies (9 atoms, 3×3×3 k-mesh, bands at 4 k-points): 34 s on 16 vCPUs (Intel Xeon).", "r²SCAN+rVV10 single point with independent-particle optics (9 atoms, 4×4×4 k-mesh, 106 bands, k·p interpolation between the k-points): 62 s on 4 vCPUs (Intel Xeon).", "r²SCAN+rVV10 single point with independent-particle optics (9 atoms, 4×4×4 k-mesh, 1 k-point for the optics, 38 empty bands): 17 s on 4 vCPUs (AMD EPYC).", "Together these used 14 vCPU-minutes."]}}